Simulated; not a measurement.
{"formula": "C11H9F3N4O7S", "space_group": "P-1", "property": "electric field gradients and quadrupole couplings", "method": {"name": "r²SCAN+rVV10", "program": "dft", "known_error": "In our tests on 74 crystals, 83 quadrupole couplings of various elements lay typically 10% from the measured ones, and within 25% four times in five, though small ones can be far off."}, "notes": ["The gradients are for atoms at rest. Vzz is the tensor's principal value of largest size. A coupling is the size of eQVzz/h, for the isotope's tabulated quadrupole moment Q (Stone, IAEA, INDC(NDS)-0833, 2021). A site's number counts its element's sites in the structure's order.", "Our tests had no ²H, and no ¹⁴N in a molecule. Where water or a CH₃, NH₃ or NH₄ group turns, a measured coupling is an average, and can be far smaller.", "The remaining notes are on the crystal's structure and ground state.", "In a crystal of molecules, the gap in r²SCAN+rVV10 was typically 35 to 45% narrower than by G₀W₀ in our tests."], "structure": {"cell": {"a": 7.867, "b": 8.287, "c": 11.464, "alpha": 76.16, "beta": 80.76, "gamma": 88.04}, "sites": [["C", "2i", 0.0316, 0.167, 0.3375], ["C", "2i", 0.1249, 0.1848, 0.1181], ["C", "2i", 0.1677, 0.7197, 0.3439], ["C", "2i", 0.2913, 0.2194, 0.9144], ["C", "2i", 0.2988, 0.36, 0.8182], ["C", "2i", 0.3119, 0.0624, 0.8912], ["C", "2i", 0.3205, 0.2563, 0.2145], ["C", "2i", 0.3306, 0.3452, 0.6991], ["C", "2i", 0.3352, 0.0445, 0.7727], ["C", "2i", 0.3453, 0.187, 0.6794], ["C", "2i", 0.3931, 0.2752, 0.0964], ["H", "2i", -0.0152, 0.2849, 0.3557], ["H", "2i", 0.0075, 0.1441, 0.097], ["H", "2i", 0.0747, 0.9059, 0.6728], ["H", "2i", 0.0966, 0.0976, 0.4108], ["H", "2i", 0.306, 0.9553, 0.9676], ["H", "2i", 0.3386, 0.4542, 0.6245], ["H", "2i", 0.3477, 0.923, 0.7527], ["H", "2i", 0.371, 0.2781, 0.2914], ["H", "2i", 0.4812, 0.6849, 0.9533], ["O", "2i", 0.0571, 0.5387, 0.2167], ["O", "2i", 0.0723, 0.8393, 0.1329], ["O", "2i", 0.2075, 0.5443, 0.9384], ["O", "2i", 0.326, 0.038, 0.5363], ["O", "2i", 0.3085, 0.6443, 0.7488], ["O", "2i", 0.3378, 0.6777, 0.1404], ["O", "2i", 0.4263, 0.2896, 0.4734], ["N", "2i", 0.1549, 0.1996, 0.2256], ["N", "2i", 0.2685, 0.2288, 0.0381], ["N", "2i", 0.2695, 0.528, 0.8373], ["N", "2i", 0.3684, 0.1703, 0.5537], ["S", "2i", 0.1576, 0.6898, 0.1904], ["F", "2i", 0.0093, 0.7412, 0.4029], ["F", "2i", 0.2381, 0.5881, 0.4114], ["F", "2i", 0.262, 0.8542, 0.3382]], "relaxed_in": "r²SCAN+rVV10", "starting_structure": "a measured one from the Crystallography Open Database"}, "values": {"sites": {"C1": {"Vzz_1e21_V_per_m2": 4.23, "asymmetry": 0.05}, "C2": {"Vzz_1e21_V_per_m2": -2.02, "asymmetry": 0.21}, "C3": {"Vzz_1e21_V_per_m2": -4.25, "asymmetry": 0.04}, "C4": {"Vzz_1e21_V_per_m2": -2.81, "asymmetry": 0.29}, "C5": {"Vzz_1e21_V_per_m2": -2.62, "asymmetry": 0.79}, "C6": {"Vzz_1e21_V_per_m2": 2.99, "asymmetry": 0.3}, "C7": {"Vzz_1e21_V_per_m2": -2.74, "asymmetry": 0.35}, "C8": {"Vzz_1e21_V_per_m2": 3.48, "asymmetry": 0.32}, "C9": {"Vzz_1e21_V_per_m2": 3.65, "asymmetry": 0.26}, "C10": {"Vzz_1e21_V_per_m2": -2.95, "asymmetry": 0.62}, "C11": {"Vzz_1e21_V_per_m2": -2.86, "asymmetry": 0.62}, "H1": {"Vzz_1e21_V_per_m2": 2.73, "asymmetry": 0.06, "isotope": "2H", "quadrupole_coupling_size_MHz": 0.189, "highest_NQR_line_MHz": 0.144}, "H2": {"Vzz_1e21_V_per_m2": 2.88, "asymmetry": 0.12, "isotope": "2H", "quadrupole_coupling_size_MHz": 0.199, "highest_NQR_line_MHz": 0.155}, "H3": {"Vzz_1e21_V_per_m2": 2.79, "asymmetry": 0.09, "isotope": "2H", "quadrupole_coupling_size_MHz": 0.193, "highest_NQR_line_MHz": 0.149}, "H4": {"Vzz_1e21_V_per_m2": 2.74, "asymmetry": 0.08, "isotope": "2H", "quadrupole_coupling_size_MHz": 0.189, "highest_NQR_line_MHz": 0.146}, "H5": {"Vzz_1e21_V_per_m2": 2.73, "asymmetry": 0.08, "isotope": "2H", "quadrupole_coupling_size_MHz": 0.189, "highest_NQR_line_MHz": 0.145}, "H6": {"Vzz_1e21_V_per_m2": 2.81, "asymmetry": 0.03, "isotope": "2H", "quadrupole_coupling_size_MHz": 0.194, "highest_NQR_line_MHz": 0.147}, "H7": {"Vzz_1e21_V_per_m2": 2.74, "asymmetry": 0.04, "isotope": "2H", "quadrupole_coupling_size_MHz": 0.189, "highest_NQR_line_MHz": 0.144}, "H8": {"Vzz_1e21_V_per_m2": 2.78, "asymmetry": 0.1, "isotope": "2H", "quadrupole_coupling_size_MHz": 0.192, "highest_NQR_line_MHz": 0.149}, "H9": {"Vzz_1e21_V_per_m2": 2.78, "asymmetry": 0.09, "isotope": "2H", "quadrupole_coupling_size_MHz": 0.192, "highest_NQR_line_MHz": 0.149}, "O1": {"Vzz_1e21_V_per_m2": 11.7, "asymmetry": 0.31, "isotope": "17O", "quadrupole_coupling_size_MHz": 7.21, "highest_NQR_line_MHz": 2.12}, "O2": {"Vzz_1e21_V_per_m2": 11.7, "asymmetry": 0.37, "isotope": "17O", "quadrupole_coupling_size_MHz": 7.21, "highest_NQR_line_MHz": 2.11}, "O3": {"Vzz_1e21_V_per_m2": -22.7, "asymmetry": 0.59, "isotope": "17O", "quadrupole_coupling_size_MHz": 14.1, "highest_NQR_line_MHz": 3.99}, "O4": {"Vzz_1e21_V_per_m2": -22.2, "asymmetry": 0.65, "isotope": "17O", "quadrupole_coupling_size_MHz": 13.8, "highest_NQR_line_MHz": 3.86}, "O5": {"Vzz_1e21_V_per_m2": -21.9, "asymmetry": 0.69, "isotope": "17O", "quadrupole_coupling_size_MHz": 13.5, "highest_NQR_line_MHz": 3.77}, "O6": {"Vzz_1e21_V_per_m2": 11.7, "asymmetry": 0.3, "isotope": "17O", "quadrupole_coupling_size_MHz": 7.24, "highest_NQR_line_MHz": 2.13}, "O7": {"Vzz_1e21_V_per_m2": -22.3, "asymmetry": 0.61, "isotope": "17O", "quadrupole_coupling_size_MHz": 13.8, "highest_NQR_line_MHz": 3.9}, "N1": {"Vzz_1e21_V_per_m2": -4.12, "asymmetry": 0.09, "Vzz_axis": "at 90° to its shortest bond (to C)", "isotope": "14N", "quadrupole_coupling_size_MHz": 2.04, "highest_NQR_line_MHz": 1.58}, "N2": {"Vzz_1e21_V_per_m2": -5.99, "asymmetry": 0.18, "Vzz_axis": "at 89° to its shortest bond (to C)", "isotope": "14N", "quadrupole_coupling_size_MHz": 2.96, "highest_NQR_line_MHz": 2.35}, "N3": {"Vzz_1e21_V_per_m2": -1.89, "asymmetry": 0.06, "Vzz_axis": "at 60° to its shortest bond (to O)", "isotope": "14N", "quadrupole_coupling_size_MHz": 0.932, "highest_NQR_line_MHz": 0.714}, "N4": {"Vzz_1e21_V_per_m2": -2.3, "asymmetry": 0.1, "Vzz_axis": "at 62° to its shortest bond (to O)", "isotope": "14N", "quadrupole_coupling_size_MHz": 1.14, "highest_NQR_line_MHz": 0.88}, "S": {"Vzz_1e21_V_per_m2": 3.34, "asymmetry": 0.16, "isotope": "33S", "quadrupole_coupling_size_MHz": 5.61, "highest_NQR_line_MHz": 2.82}, "F1": {"Vzz_1e21_V_per_m2": 27.1, "asymmetry": 0.01}, "F2": {"Vzz_1e21_V_per_m2": 27.2, "asymmetry": 0.01}, "F3": {"Vzz_1e21_V_per_m2": 27.1, "asymmetry": 0.01}}}, "ground_state": {"method": "r²SCAN+rVV10", "program": "dft", "energy_above_hull_meV_per_atom": 438, "magnetic_order": "none"}, "notes_on_the_results": {"notes": ["By Löwdin's projections, N1's p orbital along the axis of Vzz holds 1.41 electrons, and the two across it 1.20 each on average; N2's p orbital along the axis of Vzz holds 1.46 electrons, and the two across it 1.19 each on average; N4's p orbital along the axis of Vzz holds 1.13 electrons, and the two across it 1.06 each on average. These counts move charge from anions to cations, so they compare only between sites with like neighbours, and to about 0.03 electron. In our tests such counts followed large changes of a gradient, but not always those of about 10%.", "The remaining notes are on the crystal's structure and ground state.", "Its volume ends 5% smaller than in the measured structure from which it began. The calculation leaves out thermal and zero-point expansion."]}, "run_times": {"this_property": ["r²SCAN+rVV10 single point with electric field gradients (70 atoms, 72 k-points): 66 s on 16 vCPUs (Intel Xeon).", "r²SCAN+rVV10 single point (70 atoms, 72 k-points): 1.7 min on 16 vCPUs (Intel Xeon).", "Together these used 44 vCPU-minutes."]}}